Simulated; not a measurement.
{"formula": "LiHgPu2O8", "space_group": "Cmmm", "property": "magnetic ordering temperature, exchange couplings and magnons", "method": {"name": "r²SCAN+U (U = 1 eV on Pu) fit to collinear orders' energies, with a classical Monte Carlo", "program": "The DFT code and UppASD 6.0.2", "known_error": "Our tests had too few crystals with such spins to give its error."}, "notes": ["These values belong to the calculated collinear order, which may well not be the real one, and another order would have others.", "The couplings are from the energies of collinear orders, with the relaxed crystal held. 16 runs were made, in cells of up to 24 atoms. The k-meshes have 48 to 108 points.", "The Curie–Weiss temperature is much rougher than an ordering temperature, and can have the wrong sign where couplings compete.", "With the same couplings, quantum spins S would have mean-field and Curie–Weiss temperatures (S + 1)/S times as large as these classical ones.", "With a U the couplings and magnons may still be too strong. Classical spins order too low, which can hide that in the temperature.", "The remaining notes are on the crystal's structure and ground state.", "r²SCAN+U can choose the wrong magnetic order, or give one to a crystal that really has none."], "caution": "Some of these results are doubtful; see the notes after them.", "structure": {"cell": {"a": 6.616, "b": 7.098, "c": 7.109}, "sites": [["Li", "2a", 0, 0, 0], ["Hg", "2d", 0, 0, 0.5], ["Pu", "4l", 0, 0.5, 0.2386], ["O", "4g", 0.3028, 0, 0], ["O", "4h", 0.3057, 0, 0.5], ["O", "8n", 0, 0.2464, 0.2328]], "relaxed_in": "r²SCAN+U (U = 1 eV on Pu)", "starting_structure": "a calculated one from the Alexandria database"}, "values": {"curie_temperature_K": null}, "ground_state": {"method": "r²SCAN+U", "program": "dft", "energy_above_hull_meV_per_atom": 127, "magnetic_order": "ferromagnetic", "kind_of_order_is_decided_in_this_method": false}, "notes_on_the_results": {"notes": ["Because of the f moments of Pu, none of the figures below is given as a value.", "They are fitted to E = −Σ J e·e over pairs of unit vectors, so a positive J favours parallel spins. There are 7 couplings, out to 7.1 Å, which take in those of longer bonds. Of the couplings, 1 is too small to tell from none, and taken as none. The fit has no separate term for one bond within that reach, at 7.10 Å, so its coupling is either missing or taken in by others. The fit misses the energies by 0.39 meV per spin, where those energies span 170 meV per spin. The spins are Pu 1.5 μB, by the orders' net moments. Spin–orbit coupling is left out, and the functional describes the f moments of Pu badly, so what follows may be far from the truth.", "The chief couplings in meV, each with the first atom's number of such neighbours: Pu–Pu +123.1 (1 at 3.39 Å), +49.5 (1 at 3.72 Å), +0.23 (4 at 4.85 Å), −0.14 (4 at 5.92 Å), +0.8 (2 at 6.62 Å), −22.0 (2 at 7.11 Å).", "All of one atom's couplings add up to: Pu +131 meV.", "Cooled in UppASD, the model ends in a spiral or canted state, 2.1 meV per spin below this order. That gain is 3.1% of the cooled state's energy. In that state the Pu–Pu pairs at 3.72 Å that are parallel in this order have a mean cosine of +0.47, and the Pu–Pu pairs at 7.11 Å that are parallel in this order have a mean cosine of +0.12.", "In a classical Monte Carlo (UppASD) the cooled state orders at 27 K, against 521 K in mean field. That state isn't the collinear order that was calculated. In one direction its order has next to no stiffness, since its layers or chains are hardly coupled or since couplings cancel, and a lone layer or chain of such spins never quite orders. So the Monte Carlo's figure is only an estimate: the temperature at which the order spreads across the finite sample that was simulated, or across one of its layers. Whether and where the real crystal orders would depend on its anisotropy and on quantum fluctuations, which are left out. The Curie–Weiss temperature is +505 K for these classical spins.", "The remaining notes are on the crystal's structure and ground state.", "The ground state's moments on plutonium are the spins alone, without the orbital moments that spin–orbit coupling brings. The real moments on plutonium, and their order, may be quite different, or they may vanish.", "The magnetic order is undecided, since the lowest states are too close to rank with confidence.", "The gap depends on the order: in r²SCAN+U and on the same k-points, another state, with opposed spins and no net moment, has a gap that is 0.11 eV wider."]}, "run_times": {"this_property": ["r²SCAN+U single point, 8 runs (spin-polarised): from 45 s (12 atoms, 108 k-points) to 2.1 min (24 atoms, 50 k-points) on 4 vCPUs (Intel Xeon), summing to 10 min.", "r²SCAN+U single point, 8 runs (24 atoms, spin-polarised): from 21 s (60 k-points) to 31 s (54 k-points) on 16 vCPUs, summing to 3.5 min.", "UppASD, classical Heisenberg Monte Carlo temperature scan with the model's ground state (2 spins and 14 couplings per cell, supercells of some thousands of spins): 35 s on 16 vCPUs (AMD EPYC).", "Together these used 1.8 vCPU-hours."]}}